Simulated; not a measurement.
{"formula": "IrSb2", "space_group": "Pnnm", "property": "electric field gradients and quadrupole couplings", "method": {"name": "r²SCAN", "program": "dft", "known_error": "These runs use's own PAW data, which differ from the ground state's."}, "notes": ["The gradients are for atoms at rest. Vzz is the tensor's principal value of largest size. A coupling is the size of eQVzz/h, for the isotope's tabulated quadrupole moment Q (Stone, IAEA, INDC(NDS)-0833, 2021).", "Spin–orbit coupling is left out, which can move the gradients at and beside Ir and Sb. In our tests it moved some heavy elements' by next to nothing, and Bi's in Bi₂Se₃ by over half."], "caution": "Some of these results are doubtful; see the notes after them.", "structure": {"cell": {"a": 5.587, "b": 6.587, "c": 3.697}, "sites": [["Ir", "2a", 0, 0, 0], ["Sb", "4g", 0.1988, 0.3633, 0]], "relaxed_in": "r²SCAN", "starting_structure": "a calculated one from the Alexandria database"}, "values": {"sites": {"Ir": {"Vzz_1e21_V_per_m2": 24.9, "asymmetry": 0.31, "Vzz_axis": "along c", "isotope": "191Ir", "quadrupole_coupling_size_MHz": 492, "highest_NQR_line_MHz": 250}, "Sb": {"Vzz_1e21_V_per_m2": -17.7, "asymmetry": 0.33, "isotope": "121Sb", "quadrupole_coupling_size_MHz": 233, "highest_NQR_line_MHz": 68.4}}}, "ground_state": {"method": "r²SCAN", "program": "dft", "energy_above_hull_meV_per_atom": 43, "magnetic_order": "none"}, "notes_on_the_results": {"notes": ["By Löwdin's projections in the DFT code, Ir's d orbitals hold 8.20 electrons, and dxy + dx²−y² − (dxz + dyz)/2 − dz² is −0.02, with z along the axis of Vzz. These counts move charge from anions to cations, so they compare only between sites with like neighbours, and to about 0.03 electron. A positive imbalance makes Vzz more positive, but uneven p orbitals, which aren't counted, often outweigh it.", "The gradient at Ir is less sure than the known error says.", "At Sb, a coarser mesh of k-points may change the gradient by up to a quarter, or by 0.04 × 10²¹ V/m² where it is small.", "The remaining notes are on the crystal's structure and ground state.", "The crystal lies 43 meV per atom above another structure of this formula, one from the Materials Project in space group P2_1/c."]}, "run_times": {"this_property": ["r²SCAN single point with electric field gradients (6 atoms, 2,880 k-points): 99 s on 4 vCPUs (Intel Xeon).", "r²SCAN single point with electric field gradients on a coarser k-mesh as a check (6 atoms, 1,344 k-points): 62 s on 4 vCPUs (Intel Xeon).", "r²SCAN single point (6 atoms, 660 k-points): 23 s on 4 vCPUs (Intel Xeon).", "Together these used 12 vCPU-minutes."]}}